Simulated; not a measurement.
{"formula": "Cs2NaVO4", "space_group": "P2_1/m", "property": "band gap under pressure", "method": {"name": "r²SCAN, from cells of slightly less and more volume with the shape and atoms relaxed, at 0 K", "program": "dft", "known_error": "In our tests of r²SCAN on nine mostly stiff crystals without moments, the gap's dE/d ln V was on average 1.0 eV from the measured one and its dE/dP 7 meV per GPa, though a soft crystal's error per GPa can be many times that."}, "notes": ["The remaining notes are on the crystal's structure and ground state.", "In a chromate or an alkali metal's vanadate, the gap in r²SCAN can be too wide, as four were by 15 to 23% in our tests."], "caution": "Some of these results are doubtful; see the notes after them.", "structure": {"cell": {"a": 6.054, "b": 6.164, "c": 8.32, "beta": 92.99}, "sites": [["Cs", "2e", 0.1545, 0.25, 0.1829], ["Cs", "2e", 0.6996, 0.25, 0.4883], ["Na", "2e", 0.6291, 0.25, 0.9743], ["V", "2e", 0.2063, 0.25, 0.7594], ["O", "2e", 0.1987, 0.25, 0.5538], ["O", "2e", 0.9403, 0.25, 0.8229], ["O", "4f", 0.3462, 0.0251, 0.8328]], "relaxed_in": "r²SCAN", "starting_structure": "a measured one from the Crystallography Open Database"}, "values": {"gap_slope_with_pressure_meV_per_GPa": 17.1, "gap_slope_with_log_volume_eV": -0.61, "least_direct_gap_slope_with_log_volume_eV": -0.6, "hydrostatic_bulk_modulus_GPa": 35.7}, "ground_state": {"method": "r²SCAN", "program": "dft", "energy_above_hull_meV_per_atom": 0, "band_gap_eV": 4.37, "magnetic_order": "none"}, "notes_on_the_results": {"notes": ["With 2% less and more volume (steps of 0.02 in ln V), and the shape and atoms relaxed, the pressure changes by +0.76 and −0.67 GPa, which is a bulk modulus of 35.7 GPa. Each 1% of volume changes a by 0.37%, b by 0.34% and c by 0.30%, and the angles too.", "The r²SCAN gap changes by +13 meV when squeezed and by −12 meV when stretched, so dE/d ln V is −0.61 eV and dE/dP is 17.1 meV per GPa.", "The least direct gap changes by +12 meV when squeezed and by −12 meV when stretched, so its dE/d ln V is −0.60 eV and its dE/dP is 16.8 meV per GPa.", "A slope of under 1 eV in the volume is within the method's error, so even its sign is unsure."]}, "run_times": {"this_property": ["r²SCAN relaxation in a fixed cell, 7 runs (16 atoms, 120 k-points): from 13 s (2 steps) to 27 s (5 steps) on 16 vCPUs (AMD EPYC), summing to 2.2 min.", "r²SCAN single point with band energies, 3 runs (16 atoms, 36 k-points): from 9 s (bands at 52 k-points) to 10 s (bands at 83 k-points) on 16 vCPUs (AMD EPYC), summing to 28 s.", "Together these used 43 vCPU-minutes."]}}